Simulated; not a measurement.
{"property": "formation energy and charge levels of a defect in a 2D semiconductor or insulator", "host": "monolayer InSe (GaSe type)", "formula": "InSe", "defect": "Be on a site of In beside a vacancy on a site of Se", "symbol": "Be_In–v_Se", "series": ["Atoms on a site of In, beside a vacancy on a site of Se, in monolayer InSe, with what is put in changing", "Monolayers with Be on the site of a cation beside a vacancy on the site of an anion, with the host changing"], "method": "Plane-wave PAW DFT in our DFT code, on a free-standing monolayer that repeats only in its plane, with no symmetry and no vibrations. r²SCAN+rVV10 made 67 rough relaxations in a cell of 36 sites at one k-point, from different sites, remade bonds, random moves and net spins, and from the lowest neutral shapes among 120 relaxations in a learned potential. The search had no starts from the learned potential PET-MAD. In 3,051 other cases its starts gave a neutral form over 0.1 eV (4% of a typical gap) below the other first starts' in 1.0%, and such a form of another defect in 2.4%. That test covered only neutral states. r²SCAN+rVV10 relaxed the lowest few at each charge in the main cell of 144 sites at Γ, and HSE06, which has no dispersion here, relaxed the lowest few of those, and each charge's shape at the next. r²SCAN+rVV10 also tried HSE06's lowest. rev-vdW-DF2 relaxed only r²SCAN+rVV10's lowest, or failing that HSE06's. Each of these three functionals has its own lattice, which is held. Forces were brought under 0.025 eV/Å. The charges from −2 to +2 were tried. The screened hybrid is a single point on HSE06's structure. It is r²SCAN with a share of exact exchange that follows the sheet's calculated screening, from 14% at short range to 100% at long range. Spin–orbit coupling is only in the values that name it, which are single points with any moment along the normal. Each listed charge's lowest state in the main cell was tested by our DFT code's search for lower electronic states. A charged cell is corrected to a lone defect by our own form of the dielectric-slab correction (after Komsa and others, Phys. Rev. X 4, 031044), with r²SCAN+rVV10's static polarisabilities and the far atoms' potentials.", "lab_check_and_known_error": "This kind missed its lab check for levels, sites and ionisation energies, and passed it for the type of doping. The levels were measured by tunnelling in Mo and W dichalcogenides on substrates, while these sheets are free, and are themselves uncertain by 0.1 to 0.35 eV. With spin–orbit shifts added, HSE06's one-electron levels missed 21 measured depths by 0.30 eV on average (14% of the gap, against a mark of 10%), mostly by being shallower, and ordered 87% of clearly different pairs rightly. Its charge transition levels missed 12 by 0.29 eV (15%), the screened hybrid's by 0.27 (14%), and both ordered only 55% rightly. HSE06 had the measured type of doping in 24 of 26 cases, and the site, shape or spin in 10 of 14, some of them measured on thicker crystals, and two hosts' ionisation energies missed by 3% on average. Before doubtful measurements were set aside those were 25 of 29, 10 of 15 and, for three hosts, 6%. No formation energy was checked against a measurement. In r²SCAN+rVV10, and mostly in Mo and W dichalcogenides, a cell about twice as large moved formation energies and levels by 0.02 eV on average (under 1% of the mean energy or gap), though a shallow carrier's can move by 0.2. In that functional VASP repeated 49 formation energies to 0.02 eV on average (0.7% of their mean size), and 99 levels to under 0.01 eV (0.3% of the gap). In 59 cases from across this kind, a search with three times the starts found an HSE06 state that was over 0.1 eV lower (4% of a typical gap) at 10 of 195 charges, by up to 0.85 eV, though at none in a Mo or W dichalcogenide.", "definitions": "A defect counts as named while its guests stay near their sites and no other atom leaves its own by most of a bond. Other defects of the same atoms, such as swaps, weren't searched in full. Charge transition levels are thermodynamic, between the lowest shapes and spins found at each charge, and include the weakly screened energy of charging a sheet in vacuum. Of the band gaps, only the screened hybrid's and G₀W₀'s have that energy too, so a level just beyond another method's edge (a negative depth) can be inside a free sheet's gap. The screened hybrid's depths can be a few tenths of an eV too large, as its gap is mostly wider than G₀W₀'s and lacks spin–orbit coupling. A substrate or a dielectric would narrow the gap, and make donors and acceptors shallower. A carrier spreads over the cell if its mean weight on the outer half of the atoms is over 60% of that on all. A charge that is only such a carrier isn't counted, and a method that doesn't hold a charge has no value for its levels. A defect that is positive at mid-gap acts as a donor, and one that is negative as an acceptor, while a neutral one may still be a deep trap. There two charges are given where a level lies within 0.1 eV, and a neutral defect's spread carrier counts as given up. The screening length is 2π times the in-plane polarisability. One-electron levels are Kohn–Sham eigenvalues above that method's valence band, aligned by the far atoms with no charge correction. They're among the ten bands on either side of the last filled one, less those that spread over the cell. Without spin or spin–orbit coupling each holds two electrons. HSE06's solid reservoirs have r²SCAN+rVV10's cells, which are scaled to its own minimum unless they hold layers, chains or molecules. In a limit that is rich in one of the host's elements, the monolayer sets the other's, and no further compound is considered. A method in which the monolayer is unstable against its elements has no such limits. Heights count from the bent sheet, and nearest atoms are in Å from the defect's middle, with z along the normal. Moments are Hirshfeld's. A small v is a vacancy.", "notes": ["In HSE06 the level to the charge +2 lies well inside the valence band, and isn't listed.", "At the charge -2, r²SCAN+rVV10 didn't hold a further electron at the defect."], "host_values": {"lattice_constants_Å": {"HSE06": [4.039], "r²SCAN+rVV10": [4.007], "rev-vdW-DF2": [4.049]}, "bonds_in_HSE06_Å": {"In–Se": [2.65], "In–In": [2.8]}, "band_gap_eV": {"HSE06": 2.27, "screened hybrid": 3.18, "r²SCAN+rVV10": 2.07, "rev-vdW-DF2": 1.46, "r²SCAN+rVV10 with spin–orbit coupling": 2.05, "G₀W₀ from r²SCAN, on HSE06's structure": 3.02}, "valence_band_from_the_vacuum_eV": {"HSE06": -6.43, "screened hybrid": -6.95, "r²SCAN+rVV10": -6.27, "rev-vdW-DF2": -6.16, "r²SCAN+rVV10 with spin–orbit coupling": -6.24}, "static_screening_length_in_r²SCAN+rVV10_Å": 40.1, "carriers_trapped_by_the_perfect_sheet": {"about": "In the same cells and methods, the sheet with no defect was searched for a pair of holes or of electrons that traps itself, from joined atoms and broken bonds, and in HSE06 for a single carrier, from a few distortions. A positive depth means that they are lower trapped than in the band, and a negative one that the state is metastable. No barrier to trapping was calculated, and none of this was checked against a measurement.", "states": [{"carriers": "a hole", "structure_in_HSE06": "No bond is made or broken. The largest moment is 0.09 μB, on Se.", "transition": "(+1/0)", "above_the_valence_band_eV": {"HSE06": -0.24, "screened hybrid": 0.2}}, {"carriers": "two holes", "structure_in_HSE06": "One In lies 1.09 Å outwards from a site of In, with 3 Se at 2.52 Å. One In lies 1.09 Å outwards from a site of In, with 3 Se at 2.52 Å. Those two sites are 2.80 Å apart, one above the other.", "transition": "(+2/0)", "above_the_valence_band_eV": {"HSE06": -0.41, "screened hybrid": -0.05, "r²SCAN+rVV10": -0.74}}]}, "formation_energy_eV_per_formula_unit": {"HSE06": -1.29, "r²SCAN+rVV10": -1.2, "rev-vdW-DF2": -0.89}}, "formation_energy_when_neutral_eV": {"from hcp Be, solid In (I4/mmm) and solid Se (P3_121)": {"HSE06": 3.19, "r²SCAN+rVV10": 3.18, "rev-vdW-DF2": 2.59}, "on the two limits": "They are lower bounds, since a guest's own compounds with the host's elements may form first, which can raise them by several eV.", "In-rich, with Be from hcp Be": {"HSE06": 1.89, "r²SCAN+rVV10": 1.98, "rev-vdW-DF2": 1.71}, "Se-rich, with Be from hcp Be": {"HSE06": 1.89, "r²SCAN+rVV10": 1.98, "rev-vdW-DF2": 1.71}}, "energy_to_part_it_into_its_two_neutral_defects_eV": {"HSE06": 0.29, "r²SCAN+rVV10": 0.18, "rev-vdW-DF2": 0.15}, "charge_with_the_Fermi_level_at_mid_gap": {"HSE06": "0", "screened hybrid": "0", "r²SCAN+rVV10": "0 or -1", "rev-vdW-DF2": "0"}, "charges_stable_within_the_gap": {"HSE06": [1, 0, -1], "screened hybrid": [1, 0, -1]}, "charge_transition_levels": [{"transition": "(+1/0)", "from_the_vacuum_eV": {"HSE06": -5.45, "screened hybrid": -5.58, "r²SCAN+rVV10": -5.65, "rev-vdW-DF2": -5.66, "r²SCAN+rVV10 with spin–orbit coupling": -5.65}, "above_the_valence_band_eV": {"HSE06": 0.98, "screened hybrid": 1.37, "r²SCAN+rVV10": 0.62, "rev-vdW-DF2": 0.5, "r²SCAN+rVV10 with spin–orbit coupling": 0.59}, "below_the_conduction_band_eV": {"HSE06": 1.28, "screened hybrid": 1.81, "r²SCAN+rVV10": 1.45, "rev-vdW-DF2": 0.97, "r²SCAN+rVV10 with spin–orbit coupling": 1.46}}, {"transition": "(0/-1)", "from_the_vacuum_eV": {"HSE06": -5.13, "screened hybrid": -5.19, "r²SCAN+rVV10": -5.18, "rev-vdW-DF2": -5.23, "r²SCAN+rVV10 with spin–orbit coupling": -5.18}, "above_the_valence_band_eV": {"HSE06": 1.3, "screened hybrid": 1.75, "r²SCAN+rVV10": 1.09, "rev-vdW-DF2": 0.93, "r²SCAN+rVV10 with spin–orbit coupling": 1.06}, "below_the_conduction_band_eV": {"HSE06": 0.97, "screened hybrid": 1.43, "r²SCAN+rVV10": 0.98, "rev-vdW-DF2": 0.53, "r²SCAN+rVV10 with spin–orbit coupling": 0.98}}], "agreement_of_the_methods": "HSE06, r²SCAN+rVV10 and rev-vdW-DF2 agree on the sign of the formation energy from the elements, and span 0.60 eV, or 19% of the largest. HSE06, screened hybrid, r²SCAN+rVV10 and rev-vdW-DF2 agree on its charge at mid-gap, though a level lies close to there. From the vacuum, the 4 functionals' (+1/0) levels span 0.21 eV, or 9% of HSE06's gap. From the vacuum, the 4 functionals' (0/-1) levels span 0.10 eV, or 4% of HSE06's gap.", "states": [{"charge": 1, "method": "HSE06", "net_spin_μB": 0, "structure": "One Be lies 0.64 Å sideways from a site of In, with 2 Se at 2.16 Å and 1 In at 2.48 Å. A site of Se is empty, and around it In–In is 4.88 Å, against 4.04 Å in the perfect sheet. The two sites are 2.65 Å apart.", "Bader_charges_e": ["Be +1.51"], "one_electron_levels_in_the_gap_eV": {"HSE06": ["0.04: filled, 65% on Se, 30% on In", "1.88: empty, 70% on In, 27% on Se"], "r²SCAN+rVV10 with spin–orbit coupling": ["0.06 (×2): filled", "1.45 (×2): empty"]}, "charge_correction_eV": 0.66, "nearest_atoms": ["Be 0.00 -1.49 1.34", "Se -1.79 -1.94 2.47", "Se 1.79 -1.94 2.47", "In 0.00 -0.99 -1.08", "In -2.44 2.89 1.13", "In 2.44 2.89 1.13", "In -1.99 -4.37 1.33", "In 1.99 -4.37 1.33", "In 3.93 -0.87 1.31", "In -3.93 -0.87 1.31", "Se 4.00 1.47 2.63", "Se -4.00 1.47 2.63", "Se -2.01 4.97 2.63", "Se 2.01 4.97 2.63"]}, {"charge": 0, "method": "HSE06", "net_spin_μB": 1, "structure": "One Be lies 0.61 Å sideways from a site of In, with 2 Se at 2.16 Å and 1 In at 2.48 Å. Around a taken site of In, Se–Se has closed from 4.04 to 3.54 Å. A site of Se is empty, and around it In–In is 3.46 Å, against 4.04 Å in the perfect sheet. The two sites are 2.64 Å apart.", "largest_moments_μB": ["In 0.23", "In 0.23", "In 0.08", "In 0.08"], "Bader_charges_e": ["Be +1.51"], "one_electron_levels_in_the_gap_eV": {"HSE06": ["0.05 (×2): up, filled, 65% on Se, 33% on In", "0.59: up, filled, 61% on In, 37% on Se", "0.07 (×2): down, filled, 65% on Se, 32% on In", "1.38: down, empty, 66% on In, 32% on Se"], "r²SCAN+rVV10 with spin–orbit coupling": ["0.06 (×3): filled", "0.09: filled", "0.44: filled", "0.95: empty"]}, "nearest_atoms": ["Be 0.00 -1.47 1.28", "Se 1.77 -1.98 2.42", "Se -1.77 -1.98 2.42", "In 0.00 -0.95 -1.15", "In 1.73 2.69 1.27", "In -1.73 2.69 1.27", "In 1.98 -4.39 1.30", "In -1.98 -4.39 1.30", "Se 3.78 1.49 2.53", "Se -3.78 1.49 2.53", "In 3.88 -0.85 1.29", "In -3.89 -0.85 1.29", "Se -1.97 4.96 2.62", "Se 1.97 4.96 2.62"]}, {"charge": -1, "method": "HSE06", "net_spin_μB": 0, "structure": "One Be lies 0.08 Å inwards and 0.58 Å sideways from a site of In, with 2 Se at 2.17 Å and 1 In at 2.48 Å. Around a taken site of In, Se–Se has closed from 4.04 to 3.52 Å. A site of Se is empty, and around it In–In is 3.00 Å, against 4.04 Å in the perfect sheet. The two sites are 2.65 Å apart. Of the host's atoms, these have drawn together: In–In from 4.04 to 3.00 Å.", "Bader_charges_e": ["Be +1.50"], "one_electron_levels_in_the_gap_eV": {"HSE06": ["0.15 (×2): filled, 64% on Se, 33% on In", "0.73: filled, 59% on In, 39% on Se"], "r²SCAN+rVV10 with spin–orbit coupling": ["0.16 (×4): filled", "0.66 (×2): filled"]}, "charge_correction_eV": 0.67, "nearest_atoms": ["Be 0.00 -1.46 1.26", "Se 1.76 -1.99 2.41", "Se -1.76 -1.99 2.41", "In 1.50 2.57 1.42", "In -1.50 2.57 1.41", "In 0.00 -0.88 -1.16", "In 1.97 -4.40 1.30", "In -1.97 -4.40 1.30", "Se 3.73 1.46 2.57", "Se -3.73 1.46 2.57", "In -3.87 -0.84 1.29", "In 3.87 -0.84 1.29", "Se -1.96 4.95 2.62", "Se 1.96 4.95 2.62"]}], "lowest_neutral_shapes_of_the_search": [{"method": "r²SCAN+rVV10, roughly, in the small cell", "above_the_lowest_eV": 0.0, "net_spin_μB": 1, "structure": "One Be lies 0.57 Å sideways from a site of In, with 2 Se at 2.17 Å and 1 In at 2.47 Å. A site of Se is empty, and around it In–In is 3.43 Å, against 4.01 Å in the perfect sheet. The two sites are 2.64 Å apart."}, {"method": "r²SCAN+rVV10, roughly, in the small cell", "above_the_lowest_eV": 1.03, "net_spin_μB": 1, "structure": "One Se lies 0.34 Å inwards and 1.10 Å sideways from a site of In, with 1 Be at 2.17 Å and 2 In at 2.64 and 2.86 Å. From it, that site's other neighbours are 1 Se at 3.65 Å. One Be lies 0.48 Å outwards and 0.91 Å sideways from a site of In, with 2 Se at 2.17 Å and 1 In at 2.54 Å. A site of Se is empty, and around it In–In is 3.27 Å, against 4.01 Å in the perfect sheet. A site of Se is empty, and around it In–In is 4.73 Å, against 4.01 Å in the perfect sheet."}], "run_times": ["r²SCAN+rVV10 single point in our DFT code (36 atoms): 12 s on 4 vCPUs (AMD EPYC).", "r²SCAN+rVV10 rough relaxations of the search, up to eight in turn, in our DFT code, 15 runs (35 atoms): 76 to 1,757 s each on 4 vCPUs (AMD EPYC 9755).", "relaxations with a learned potential, and not DFT (35 atoms): 3 s on one shared H100.", "r²SCAN+rVV10 single point in our DFT code, 6 runs (143 to 144 atoms): 79 to 565 s each on 16 vCPUs (AMD EPYC, AMD EPYC 9755, AMD EPYC 9845).", "r²SCAN+rVV10 relaxation in our DFT code, 8 runs (143 atoms): 315 to 1,342 s each on 16 vCPUs (AMD EPYC 9755).", "HSE06 single point in our DFT code (144 atoms): 15 s on one H200.", "HSE06 relaxation in our DFT code, 10 runs (143 atoms): 17 to 43 s each on one H100.", "HSE06 search for a lower electronic state in our DFT code, 4 runs (143 atoms): 57 to 65 s each on one H100.", "r²SCAN+rVV10 search for a lower electronic state in our DFT code, 4 runs (143 atoms): 558 to 903 s each on 16 vCPUs (AMD EPYC 9755).", "screened hybrid single point in our DFT code (144 atoms): 53 s on one H200.", "screened hybrid single point with a search for a lower electronic state in our DFT code, 4 runs (143 atoms): 74 to 188 s each on one H100.", "rev-vdW-DF2 single point in our DFT code (144 atoms): 48 s on 16 vCPUs (AMD EPYC).", "rev-vdW-DF2 relaxation with a search for a lower electronic state in our DFT code, 4 runs (143 atoms): 248 to 846 s each on 16 vCPUs (AMD EPYC 9755).", "r²SCAN+rVV10 spin–orbit single point in our DFT code (144 atoms): 18 s on one H200.", "r²SCAN+rVV10 spin–orbit single point with a search for a lower electronic state in our DFT code, 4 runs (143 atoms): 19 to 55 s each on one H100."]}